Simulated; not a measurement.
{"formula": "Ba2CuUO6", "space_group": "I4/mmm", "property": "band gap", "method": {"name": "HSE06, without phonons or spin–orbit coupling, but for the values that name the coupling", "program": "dft", "known_error": "In our tests on nine magnetic oxides of copper, HSE06's gap was always wider than the measured one, by 1.4 eV on average."}, "notes": ["Whether the gap is direct is judged in the zone of the magnetic cell, which is twice as large as the crystal's primitive cell and folds its bands.", "Excitations within a partly filled d shell can absorb light far below this gap.", "That is with the moments along c, and is only an estimate, since a magnet's band edges may be other states in the two methods.", "The remaining notes are on the crystal's structure and ground state.", "r²SCAN can choose the wrong magnetic order, or give one to a crystal that really has none."], "values": {"band_gap_eV": 3.15, "gap_type": "indirect, but nearly direct", "least_direct_gap_eV": 3.16, "band_gap_with_spin_orbit_eV": 3.03, "sizes_of_the_largest_moments_within_atomic_spheres_μB": {"Cu": 0.74}}, "structure": {"cell": {"a": 5.769, "c": 8.93}, "sites": [["Ba", "4d", 0, 0.5, 0.25], ["Cu", "2a", 0, 0, 0], ["U", "2b", 0, 0, 0.5], ["O", "4e", 0, 0, 0.2733], ["O", "8h", 0.2421, 0.2421, 0]], "relaxed_in": "r²SCAN", "starting_structure": "a calculated one from the Materials Project"}, "ground_state": {"method": "r²SCAN", "program": "dft", "energy_above_hull_meV_per_atom": 21, "band_gap_eV": 1.28, "band_gap_with_spin_orbit_eV": 1.16, "magnetic_order": "antiferromagnetic"}, "notes_on_the_results": {"notes": ["The gap with spin–orbit coupling is HSE06's, less the 0.12 eV that the coupling takes from the gap in r²SCAN on this structure."]}, "run_times": {"this_property": ["HSE06 single point with band energies (20 atoms, 32 k-points, bands at 3 k-points, spin-polarised): 4.5 min on 16 vCPUs (AMD EPYC)."]}}